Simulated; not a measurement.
{"formula": "Zr2Ni2Ge", "space_group": "P4/mbm", "property": "electric field gradients and quadrupole couplings", "method": {"name": "r²SCAN", "program": "our DFT code", "known_error": "In our tests on 74 crystals, 83 quadrupole couplings of various elements lay typically 10% from the measured ones, and within 25% four times in five, though small ones can be far off."}, "notes": ["The gradients are for atoms at rest. Vzz is the tensor's principal value of largest size. A coupling is the size of eQVzz/h, for the isotope's tabulated quadrupole moment Q (Stone, IAEA, INDC(NDS)-0833, 2021).", "The gradient at Ni is less sure than the known error says. In our repeats of gradients over 0.3 × 10²¹ V/m² that passed our other checks, our DFT code's and VASP's sizes differed by over a quarter at 17 of 48 sites of Ni and 12 of 44 of Ir, against 4% of all others."], "caution": "Some of these results are doubtful; see the notes after them.", "values": {"sites": {"Zr": {"Vzz_1e21_V_per_m2": -7.15, "asymmetry": 0.75, "isotope": "91Zr", "quadrupole_coupling_size_MHz": 30.4, "highest_NQR_line_MHz": 8.39}, "Ni": {"Vzz_1e21_V_per_m2": 4.21, "asymmetry": 0.58, "isotope": "61Ni", "quadrupole_coupling_size_MHz": 16.5, "highest_NQR_line_MHz": 8.69}, "Ge": {"Vzz_1e21_V_per_m2": 5.02, "asymmetry": 0.0, "Vzz_axis": "along c", "isotope": "73Ge", "quadrupole_coupling_size_MHz": 23.8, "highest_NQR_line_MHz": 3.96}}}, "structure": {"cell": {"a": 6.845, "c": 3.403}, "sites": [["Zr", "4g", 0.1751, 0.6751, 0], ["Ni", "4h", 0.3741, 0.8741, 0.5], ["Ge", "2b", 0, 0, 0.5]], "relaxed_in": "r²SCAN", "starting_structure": "a calculated one from the Alexandria database"}, "ground_state": {"method": "r²SCAN", "program": "our DFT code", "energy_above_hull_meV_per_atom": 127, "magnetic_order": "none"}, "notes_on_the_results": {"notes": ["By Löwdin's projections, Ge's p orbital along the axis of Vzz holds 0.98 electrons, and the two across it 1.11 each on average. These counts move charge from anions to cations, so they compare only between sites with like neighbours, and to about 0.03 electron. In our tests an imbalance of under 0.2 electron followed the gradient poorly.", "At Zr and Ni, a coarser mesh of k-points may change the gradient by up to a quarter, or by 0.04 × 10²¹ V/m² where it is small.", "The remaining notes are on the crystal's structure and ground state.", "Another structure of this formula, one built by analogy in space group P4_2/mnm, lies 7 meV per atom below the crystal."]}, "run_times": {"this_property": ["Our DFT code, r²SCAN single point with electric field gradients (10 atoms, 2,430 k-points): 22 s on 16 vCPUs (Intel Xeon).", "Our DFT code, r²SCAN single point with electric field gradients (10 atoms, 1,176 k-points): 46 s on 4 vCPUs (Intel Xeon).", "Our DFT code, r²SCAN single point (10 atoms, 500 k-points): 49 s on 4 vCPUs (Intel Xeon).", "Together these used 12 vCPU-minutes."]}}